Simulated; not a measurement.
{"material": "HfOs on ZnO(0001)", "family": "contacts to zinc oxide and gallium oxide", "design": {"semiconductor": "ZnO", "face": "(0001)", "contact": "HfOs"}, "name": "HfOs on ZnO(0001)", "semiconductor": "ZnO", "semiconductor_face": "(0001)", "contact": "HfOs", "contact_structure": "relaxed from COD 1523505", "contact_space_group": "Pm-3m", "spin": "none, so any magnetic order is left out", "terminating_element": null, "segregated_element": null, "method": "Periodic cells of alternating semiconductor and contact, each with two interfaces and its own orientation of the contact, which takes the strain. The learned potential PET-MAD chose each cell's endings and arrangement. Our DFT code then relaxed all but the semiconductor's middle in r²SCAN (PAW, 480 eV). A barrier joins r²SCAN's Fermi level to the bulk's HSE06 band edges through the electrostatic potential in that middle, with spin–orbit coupling in the valence edge. It is the named face's, and the interface energy is the mean of that face's and the opposite one's. The interface energy is against the bulk semiconductor and the strained contact, whose strain energy is the learned potential's, at the chemical potentials given, which are in the middle of any range that is left free, and against the pure element for any added atoms. That with no reservoir has each cell at the potentials that favour it least, of those that the two crystals allow. A relaxation has settled once its forces are under 0.12 eV/Å and the next step promises under 0.03 eV, or once they are under 0.35 eV/Å and two steps have gained under 0.03 eV.", "check_against_measurements": {"summary": "This method failed its comparison with measurements on such contacts. Against published electron barriers of 28 contacts on ZnO and β-Ga₂O₃, it was 0.57 eV off (root mean square), and 0.28 eV too low on average. The difference between two contacts was 0.75 eV off, which is worse than the 0.25 eV of predicting none, as it makes barriers vary with the metal far more than measured ones do. Compounds and interface energies are unchecked. That comparison came before the search was made to favour stoichiometric faces, and a rerun of most of its cases was still worse than predicting none. The calculated gaps of ZnO and β-Ga₂O₃ are only 2.50 and 4.19 eV, against a measured 3.35 (as quoted in Allen's thesis, University of Canterbury, 2008) and 4.88 (as quoted by Mock et al., Physical Review B 96, 245205, 2017), so hole barriers are probably too low. So these values are this method's, and aren't known to be a real contact's.", "properties": {}}, "notes": ["on this polar face the barrier is rough, as the potential's slope in the semiconductor's middle is followed in a straight line to the face", "every interface is clean and at 0 K; the search lets the outer 3 to 4 Å of each crystal mix, which for a reactive metal can take up most or all of the contact, as that may be only 11 Å thick", "the search is short and can miss the lowest arrangement, and the barriers have no image lowering or band bending", "the k-mesh is shifted to leave out the zone's centre, so states at a band's very edge aren't sampled; a negative barrier means that the Fermi level lies in the band, and its size is rough", "VASP supplied the band edges' small steps from the k-mesh to the true extrema, and the spin–orbit shift", "in choosing the cells, any more or less O than a stoichiometric face has was priced at whichever end of the semiconductor's range of chemical potentials favours it least", "the search could add or remove outer atoms, so the element that meets the contact needn't be the one that usually ends this face"], "caution": "Some of these results are doubtful; see the notes after them.", "electron_barrier_eV": -0.47, "hole_barrier_eV": 2.97, "hse06_band_gap_eV": 2.5, "interface_energy_J_per_m2": -1.38, "interface_energy_with_no_reservoir_J_per_m2": 0.54, "values_are": "means over the cells", "cells_without_a_result": 0, "barrier_standard_error_eV": 0.27, "barrier_standard_error_is": "from the 0.27 eV by which such a contact's cells usually scatter", "chemical_potentials_against_the_elements_eV": {"Zn": -1.64, "O": -1.64, "Hf": -0.77, "Os": -0.77}, "cells": [{"contact_face": "(111)", "contact_strains_percent": [-6.6, -6.6], "area_angstrom2": 63.6, "formula": "Hf30O61Os23Zn55", "electron_barrier_eV": -0.47, "hole_barrier_eV": 2.97, "interface_energy_J_per_m2": -1.38, "rough_electron_barrier_at_the_opposite_face_eV": 0.53, "depth_of_the_deepest_atom_whose_bonding_differs_from_the_bulks_angstrom": 5.3, "k_mesh": [4, 4, 1], "largest_force_eV_per_angstrom": 0.102, "relaxation_settled": true, "thickest_mixed_layer_angstrom": 2.1, "contact_atoms": 53, "contact_atoms_over_3.6_angstrom_from_the_semiconductors": 34, "structure_from_the_learned_potential": {"lattice_angstrom": [[-1.619, 8.415, 0.0], [-6.478, -5.61, 0.0], [1.755, -0.226, 36.739]], "species": ["Os", "Os", "Os", "Os", "Hf", "Hf", "Hf", "Hf", "Os", "Os", "Os", "Os", "Hf", "Hf", "Hf", "Hf", "Zn", "Zn", "O", "O", "O", "O", "O", "O", "Hf", "Zn", "Zn", "Zn", "Zn", "O", "O", "O", "O", "O", "O", "O", "Zn", "Zn", "Zn", "Zn", "Zn", "Zn", "Zn", "O", "O", "O", "O", "O", "O", "O", "Zn", "Zn", "Zn", "Zn", "Zn", "Zn", "Zn", "O", "O", "O", "O", "O", "O", "O", "Zn", "Zn", "Zn", "Zn", "Zn", "Zn", "Zn", "O", "O", "O", "O", "O", "O", "O", "Zn", "Zn", "Zn", "Zn", "Zn", "Zn", "Zn", "O", "O", "O", "O", "O", "O", "O", "Zn", "Zn", "Zn", "Zn", "Zn", "Zn", "Zn", "O", "O", "O", "O", "O", "O", "O", "Zn", "Zn", "Zn", "Zn", "Zn", "Zn", "Zn", "Zn", "Zn", "O", "Zn", "O", "Zn", "Zn", "Zn", "O", "Zn", "O", "O", "O", "O", "Hf", "O", "O", "Hf", "Hf", "Hf", "O", "O", "O", "O", "Hf", "Os", "Os", "Os", "Hf", "Hf", "Hf", "Hf", "Os", "Os", "Os", "Os", "Hf", "Hf", "Hf", "Hf", "Os", "Os", "Os", "Os", "Hf", "Hf", "Hf", "Hf", "Os", "Os", "Os", "Os", "Hf", "Hf", "Hf", "Hf"], "cartesian_positions_angstrom": [[-1.326, 4.364, -16.034], [-0.51, 0.155, -16.019], [-4.554, 1.565, -16.006], [-3.737, -2.643, -15.996], [-7.014, 1.059, -14.978], [-6.22, -3.086, -14.968], [-3.691, 3.934, -14.886], [-2.919, -0.325, -14.874], [-6.172, 3.463, -14.204], [-5.37, -0.792, -14.026], [-2.15, 2.002, -13.976], [-2.907, 6.241, -13.886], [-4.735, 1.622, -12.966], [-0.292, 0.216, -12.896], [-3.938, -2.735, -12.841], [-1.121, 4.402, -12.55], [-2.465, 1.516, -11.378], [-3.219, 6.622, -11.344], [-4.819, 1.492, -10.954], [-6.349, -5.387, -10.932], [-4.584, -2.625, -10.801], [-1.369, 3.035, -10.814], [-6.872, -0.203, -10.76], [-2.838, -0.323, -10.727], [-4.771, -0.541, -10.374], [-6.708, 1.779, -10.195], [-6.321, -3.596, -10.098], [-4.484, 5.086, -9.829], [-2.062, 4.634, -9.825], [-4.89, -0.877, -8.389], [-6.492, 1.862, -8.275], [-6.438, -3.716, -8.185], [-4.913, 4.696, -8.042], [-3.248, 1.869, -8.183], [-1.593, -1.011, -8.068], [-1.635, 4.64, -7.97], [-3.1, 0.055, -7.6], [-0.032, -0.019, -7.56], [-4.831, 2.749, -7.57], [-1.668, 2.711, -7.497], [-6.504, 0.04, -7.502], [-4.898, -2.748, -7.468], [-3.24, 5.651, -7.338], [-4.867, -2.771, -5.538], [-6.461, 0.005, -5.562], [-3.245, 0.002, -5.592], [-4.878, 2.801, -5.576], [0.013, 0.008, -5.569], [-1.612, 2.783, -5.523], [-3.241, 5.596, -5.41], [-6.475, -3.751, -4.897], [-1.594, 4.647, -4.896], [-4.834, -0.905, -4.892], [-6.483, 1.878, -4.902], [-1.622, -0.905, -4.908], [-3.258, 1.865, -4.917], [-4.884, 4.649, -4.896], [-6.478, -3.74, -2.929], [-1.619, 4.675, -2.929], [-4.858, -0.935, -2.929], [-6.478, 1.87, -2.929], [-1.619, -0.935, -2.929], [-3.239, 1.87, -2.929], [-4.858, 4.675, -2.929], [-4.858, -2.805, -2.296], [-6.478, 0.0, -2.296], [-3.239, 0.0, -2.296], [-4.858, 2.805, -2.296], [0.0, 0.0, -2.296], [-1.619, 2.805, -2.296], [-3.239, 5.61, -2.296], [-4.858, -2.805, -0.316], [-6.478, 0.0, -0.316], [-3.239, 0.0, -0.316], [-4.858, 2.805, -0.316], [0.0, 0.0, -0.316], [-1.619, 2.805, -0.316], [-3.239, 5.61, -0.316], [-6.478, -3.74, 0.316], [-1.619, 4.675, 0.316], [-4.858, -0.935, 0.316], [-6.478, 1.87, 0.316], [-1.619, -0.935, 0.316], [-3.239, 1.87, 0.316], [-4.858, 4.675, 0.316], [-6.478, -3.74, 2.296], [-1.619, 4.675, 2.296], [-4.858, -0.935, 2.296], [-6.478, 1.87, 2.296], [-1.619, -0.935, 2.296], [-3.239, 1.87, 2.296], [-4.858, 4.675, 2.296], [-4.858, -2.805, 2.929], [-6.478, 0.0, 2.929], [-3.239, 0.0, 2.929], [-4.858, 2.805, 2.929], [0.0, 0.0, 2.929], [-1.619, 2.805, 2.929], [-3.239, 5.61, 2.929], [-4.898, -2.814, 4.915], [-6.47, -0.036, 4.965], [-3.163, -0.025, 4.892], [-4.879, 2.806, 4.907], [0.062, 0.039, 4.931], [-1.66, 2.821, 4.926], [-3.293, 5.597, 4.914], [-6.509, -3.71, 5.612], [-1.665, 4.704, 5.625], [-4.783, -0.971, 5.486], [-6.471, 1.849, 5.576], [-1.522, -0.965, 5.519], [-3.295, 1.797, 5.572], [-4.918, 4.724, 5.672], [-4.918, 3.029, 7.478], [-2.311, 3.013, 7.426], [-1.116, -1.03, 7.499], [-7.369, 2.076, 8.052], [-4.244, -0.847, 7.46], [-2.629, 0.248, 7.827], [-5.63, 0.38, 7.852], [-2.493, 5.395, 8.065], [-6.944, -3.444, 7.554], [-3.935, -2.71, 8.161], [-0.612, 5.717, 9.148], [-3.984, 5.514, 9.377], [-2.172, 1.179, 9.498], [-7.21, 3.092, 9.728], [-0.21, 1.911, 9.495], [-5.38, -2.19, 9.693], [-4.868, 0.713, 10.787], [-6.379, -0.776, 10.79], [-3.798, 5.413, 11.29], [-2.979, 1.315, 11.312], [-0.953, 2.81, 11.246], [-3.607, 3.289, 11.541], [-1.789, 5.289, 11.592], [-2.594, -0.886, 11.646], [-6.788, 2.741, 11.732], [-4.441, -3.476, 12.98], [-0.988, -0.332, 12.955], [-5.321, 0.812, 12.869], [-0.537, 2.205, 13.188], [-3.602, -1.053, 13.52], [-1.315, 5.848, 13.529], [-4.238, 3.207, 13.548], [-2.786, 1.331, 14.705], [-6.812, 2.684, 14.728], [-6.043, -1.446, 14.779], [-3.637, 5.558, 14.827], [-5.216, 0.864, 15.701], [-1.98, 3.656, 15.716], [-4.462, -3.376, 15.669], [-1.147, -0.492, 15.648], [-4.415, 3.2, 16.748], [-1.185, 6.008, 16.755], [-3.602, -1.008, 16.733], [-0.375, 1.806, 16.777], [-6.027, -1.466, 17.725], [-2.799, 1.321, 17.723], [-6.847, 2.73, 17.705], [-3.617, 5.555, 17.713], [-5.232, 0.866, 18.745], [-1.986, 3.674, 18.729], [-4.425, -3.344, 18.741], [-1.174, -0.534, 18.738], [-0.385, 1.793, 19.755], [-3.592, -1.003, 19.75], [-1.195, 6.012, 19.749], [-4.408, 3.213, 19.726]]}, "structure_relaxed_in_r2scan": {"lattice_angstrom": [[-1.619, 8.415, 0.0], [-6.478, -5.61, 0.0], [1.702, -0.215, 36.563]], "species": ["Os", "Os", "Os", "Os", "Hf", "Hf", "Hf", "Hf", "Os", "Os", "Os", "Os", "Hf", "Hf", "Hf", "Hf", "Zn", "Zn", "O", "O", "O", "O", "O", "O", "Hf", "Zn", "Zn", "Zn", "Zn", "O", "O", "O", "O", "O", "O", "O", "Zn", "Zn", "Zn", "Zn", "Zn", "Zn", "Zn", "O", "O", "O", "O", "O", "O", "O", "Zn", "Zn", "Zn", "Zn", "Zn", "Zn", "Zn", "O", "O", "O", "O", "O", "O", "O", "Zn", "Zn", "Zn", "Zn", "Zn", "Zn", "Zn", "O", "O", "O", "O", "O", "O", "O", "Zn", "Zn", "Zn", "Zn", "Zn", "Zn", "Zn", "O", "O", "O", "O", "O", "O", "O", "Zn", "Zn", "Zn", "Zn", "Zn", "Zn", "Zn", "O", "O", "O", "O", "O", "O", "O", "Zn", "Zn", "Zn", "Zn", "Zn", "Zn", "Zn", "Zn", "Zn", "O", "Zn", "O", "Zn", "Zn", "Zn", "O", "Zn", "O", "O", "O", "O", "Hf", "O", "O", "Hf", "Hf", "Hf", "O", "O", "O", "O", "Hf", "Os", "Os", "Os", "Hf", "Hf", "Hf", "Hf", "Os", "Os", "Os", "Os", "Hf", "Hf", "Hf", "Hf", "Os", "Os", "Os", "Os", "Hf", "Hf", "Hf", "Hf", "Os", "Os", "Os", "Os", "Hf", "Hf", "Hf", "Hf"], "cartesian_positions_angstrom": [[-1.316, 4.346, -16.029], [-0.502, 0.136, -16.026], [-4.542, 1.547, -16.005], [-3.726, -2.656, -16.0], [-7.005, 1.042, -14.957], [-6.209, -3.108, -14.94], [-3.686, 3.9, -14.869], [-2.912, -0.347, -14.861], [-6.164, 3.448, -14.173], [-5.37, -0.803, -14.012], [-2.134, 1.964, -13.968], [-2.914, 6.208, -13.891], [-4.724, 1.605, -12.952], [-0.283, 0.156, -12.879], [-3.948, -2.738, -12.829], [-1.132, 4.346, -12.555], [-2.44, 1.468, -11.401], [-3.204, 6.563, -11.371], [-4.819, 1.444, -10.944], [-6.383, -5.436, -10.911], [-4.592, -2.674, -10.798], [-1.379, 3.018, -10.791], [-6.9, -0.217, -10.765], [-2.859, -0.405, -10.73], [-4.796, -0.587, -10.398], [-6.686, 1.762, -10.215], [-6.33, -3.625, -10.11], [-4.472, 5.126, -9.84], [-2.07, 4.621, -9.824], [-4.89, -0.875, -8.39], [-6.494, 1.869, -8.274], [-6.437, -3.719, -8.182], [-4.916, 4.703, -8.046], [-3.248, 1.874, -8.123], [-1.6, -1.004, -7.988], [-1.625, 4.64, -7.956], [-3.126, 0.049, -7.596], [-0.026, -0.014, -7.565], [-4.842, 2.762, -7.579], [-1.652, 2.715, -7.499], [-6.495, 0.046, -7.514], [-4.897, -2.735, -7.483], [-3.24, 5.627, -7.344], [-4.87, -2.767, -5.54], [-6.462, 0.009, -5.561], [-3.251, 0.004, -5.566], [-4.88, 2.808, -5.568], [0.02, 0.011, -5.556], [-1.608, 2.784, -5.51], [-3.241, 5.594, -5.401], [-6.47, -3.749, -4.903], [-1.592, 4.652, -4.906], [-4.84, -0.903, -4.897], [-6.48, 1.879, -4.908], [-1.62, -0.904, -4.927], [-3.259, 1.871, -4.931], [-4.887, 4.657, -4.904], [-6.478, -3.74, -2.929], [-1.619, 4.675, -2.929], [-4.858, -0.935, -2.929], [-6.478, 1.87, -2.929], [-1.619, -0.935, -2.929], [-3.239, 1.87, -2.929], [-4.858, 4.675, -2.929], [-4.858, -2.805, -2.296], [-6.478, 0.0, -2.296], [-3.239, 0.0, -2.296], [-4.858, 2.805, -2.296], [0.0, 0.0, -2.296], [-1.619, 2.805, -2.296], [-3.239, 5.61, -2.296], [-4.858, -2.805, -0.316], [-6.478, 0.0, -0.316], [-3.239, 0.0, -0.316], [-4.858, 2.805, -0.316], [0.0, 0.0, -0.316], [-1.619, 2.805, -0.316], [-3.239, 5.61, -0.316], [-6.478, -3.74, 0.316], [-1.619, 4.675, 0.316], [-4.858, -0.935, 0.316], [-6.478, 1.87, 0.316], [-1.619, -0.935, 0.316], [-3.239, 1.87, 0.316], [-4.858, 4.675, 0.316], [-6.478, -3.74, 2.296], [-1.619, 4.675, 2.296], [-4.858, -0.935, 2.296], [-6.478, 1.87, 2.296], [-1.619, -0.935, 2.296], [-3.239, 1.87, 2.296], [-4.858, 4.675, 2.296], [-4.858, -2.805, 2.929], [-6.478, 0.0, 2.929], [-3.239, 0.0, 2.929], [-4.858, 2.805, 2.929], [0.0, 0.0, 2.929], [-1.619, 2.805, 2.929], [-3.239, 5.61, 2.929], [-4.886, -2.767, 4.924], [-6.438, -0.028, 4.971], [-3.146, 0.012, 4.91], [-4.892, 2.838, 4.892], [0.063, 0.054, 4.895], [-1.646, 2.826, 4.912], [-3.289, 5.612, 4.913], [-6.476, -3.712, 5.61], [-1.642, 4.71, 5.612], [-4.755, -0.927, 5.595], [-6.479, 1.857, 5.542], [-1.52, -0.928, 5.552], [-3.288, 1.852, 5.492], [-4.912, 4.743, 5.665], [-4.799, 2.962, 7.44], [-2.25, 2.967, 7.432], [-0.85, -1.158, 7.411], [-7.118, 1.996, 7.997], [-4.102, -0.936, 7.514], [-2.385, -0.657, 8.48], [-5.166, 0.497, 8.213], [-2.286, 5.334, 8.011], [-6.972, -3.554, 7.51], [-4.002, -2.898, 8.134], [-0.506, 5.674, 9.026], [-3.894, 5.807, 9.272], [-2.178, 1.017, 9.4], [-7.168, 3.001, 9.675], [-0.223, 1.772, 9.454], [-5.358, -2.338, 9.622], [-4.83, 0.6, 10.582], [-6.403, -0.873, 10.681], [-3.77, 5.448, 11.227], [-2.989, 1.357, 11.206], [-1.008, 2.769, 11.124], [-3.654, 3.339, 11.384], [-1.78, 5.275, 11.445], [-2.728, -0.862, 11.532], [-6.856, 2.708, 11.692], [-4.515, -3.444, 12.809], [-1.088, -0.388, 12.757], [-5.352, 0.817, 12.682], [-0.605, 2.138, 13.128], [-3.658, -1.027, 13.433], [-1.346, 5.836, 13.408], [-4.286, 3.222, 13.402], [-2.822, 1.344, 14.55], [-6.864, 2.693, 14.595], [-6.102, -1.454, 14.615], [-3.67, 5.542, 14.637], [-5.262, 0.863, 15.534], [-2.028, 3.659, 15.555], [-4.497, -3.372, 15.507], [-1.195, -0.508, 15.492], [-4.459, 3.197, 16.58], [-1.229, 6.008, 16.579], [-3.649, -1.011, 16.578], [-0.417, 1.801, 16.594], [-6.074, -1.474, 17.558], [-2.841, 1.323, 17.56], [-6.891, 2.732, 17.547], [-3.662, 5.548, 17.55], [-5.274, 0.861, 18.571], [-2.033, 3.67, 18.564], [-4.463, -3.346, 18.571], [-1.221, -0.538, 18.568], [-0.426, 1.791, 19.588], [-3.637, -1.006, 19.588], [-1.239, 6.003, 19.577], [-4.451, 3.206, 19.576]]}}], "notes_on_the_results": {"notes": ["in cell 1 one or more of the contact's atoms have at least four O neighbours, as in their oxide, which the mixed layer's thickness can miss; the barrier is that of this reacted interface", "in cell 1 the two interfaces together hold much more O than the semiconductor's formula gives, as the search could add and remove atoms; a real contact with less O to draw on could have another barrier", "at electron barriers under 0.37 eV the Fermi level is inside r²SCAN's own conduction band, whose electrons may hold the barrier up", "in its cell the two crystals have mixed, so the interface isn't abrupt: the barrier there is that of the mixed layer found, and not of the contact's own crystal and face, and the interface energy includes the heat of that reaction, as far as this thin cell and short search let it go", "the search could add or remove atoms at the chemical potentials given, as if from a reservoir, and the interface energy includes what that gained; had the two crystals been their only source, with pure elements left over, the same cells would give 0.54 J/m², or less if those elements reacted in turn"]}, "run_times": ["structure search with the learned potential PET-MAD (169 atoms): 529 s on 16 vCPUs (Intel Xeon).", "r²SCAN relaxation in our DFT code (169 atoms): 1,103 s on 16 vCPUs (AMD EPYC).", "r²SCAN single point in our DFT code (169 atoms): 1,880 s on 16 vCPUs (AMD EPYC)."]}